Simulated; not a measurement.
{"film": "amorphous In–Ga–Zn oxide (In:Ga:Zn = 2:3:1)", "defect": "an added water molecule", "series": "Water molecules in amorphous In–Ga–Zn oxide (In:Ga:Zn = 2:3:1), from site to site", "method": "Plane-wave PAW DFT in our DFT code, at the one k-point (¼, ¼, ¼) and at the film's own fixed lattice. r²SCAN found the structures, with the middle of a smooth cutoff at 330 eV in the searches and then at 540 eV. HSE06, DD-PBE0 and HISS are single points at those structures, at 510 eV. DD-PBE0 has 1/ε∞ = 0.282 of exact exchange, by the film's calculated ε∞, and HISS is a double range-separated hybrid. An even number of electrons was relaxed without spin, and then tested for a lower magnetic state in r²SCAN, but not in the hybrids. \"HSE06, relaxed\" is no single point, but has each structure converged again in HSE06. At each charge DFT relaxed starting structures about the site. Where a first round of those gave a form of the wanted sort, with an even number of electrons, a learned potential proposed more. The lowest form of that sort was taken, which needn't be the lowest in the cell. Where hops were searched, it then settled, step by step, into any lower minimum that it reaches with its charge kept, either over less than 0.2 eV or, if that minimum is no hop away, by a way no higher than its lowest hop. The film wasn't annealed about it. Only the neutral molecule was searched, whole or split into two hydroxyls. For those, each H in turn was also tried on every O within 6 Å of the chosen one, so they needn't be neighbours. The first starts lay within about 3.5 Å of the chosen O, and were followed wherever they relaxed to. No dispersion correction was added, which would lower a molecule's energy in the film. Its turning and rattling are treated as harmonic vibrations, which is crude in a wide void. A formation energy counts from the free molecule at rest. The edges are from a 2×2×2 mesh through Γ. Electrons that spread over more than a quarter of the atoms are the band's, and give no value. Atoms' charges and spins, lengths and harmonic wavenumbers are r²SCAN's, the last with all but the defect's own atoms held. A free energy adds the ideal gases, those atoms' modes and an O₂'s spin states, less the chosen O's three modes for each O of the film that those atoms include or replace, and no other change in the film's vibrations or edges. To see whether the glass itself had relaxed, each of r²SCAN's forms was undone and relaxed, which can miss a gain. A form one hop away wasn't, and may include one. It's the end of a hop that was recorded, and others may end lower. In, Ga and Zn count as bonded to O, F or N within 2.65, 2.35 and 2.5 Å, and to Cl within 0.35 more. Two anions are bonded within 2.1 Å, or 2.3 with Cl. A metal's count of O leaves out an added O₂. Its bond to O is broken or made if it passes that length by 0.15 Å on both sides. Coordinates are in Å from the middle of the defect's anions, or from the O that has most of a lone hole, as are a form's distances to the chosen site and to other forms. The film's change leaves out any atom that is added or taken out, with its bonds.", "film's_making": "The film is modelled by 8 cubic, periodic and stoichiometric cells of 174 atoms, with no surface and no hydrogen of their own. A learned potential cooled each from a melt, at 10 K/ps from 1,900 to 700 K, at no pressure. r²SCAN relaxed the cells to zero pressure, though a cube keeps a shear stress of about 1 GPa, and aged them: it put a vacancy (neutral, and +2) or a proton at each O, or a hydride beside each metal atom, relaxed, undid that and relaxed again, and kept any form that was over 0.04 eV lower with no O–O or metal–metal bond. A wider search can still find lower ones. A sputtered or ALD film isn't made so, and its structure may differ.", "known_errors": "At 30 sites of ten such defects in three compositions, r²SCAN's search was repeated with up to twice the starts and other random shakes. Of their 55 forms, 51 kept their energy within 0.05 eV. The other four differed by 0.3 to 0.5 eV (20 to 35% of r²SCAN's mean gap), two each way, so a search can miss a lower form. In cells four times as large, relaxed again in r²SCAN at the lower cutoff and with no new search, 55 formation energies moved by 0.13 eV, and 39 levels by 0.12 (root mean squares; both about 9% of that gap). Those of charged added O, of two holes and of two trapped electrons moved by up to 0.5. At the same structures, 16 r²SCAN levels differed in VASP by 0.04 eV, and 47 formation energies by 0.08 (root mean squares; 3 and 6% of that gap).", "lab_check": "No energy or level of this defect in an amorphous film was compared with a measurement, so those and their trends with composition are unchecked. In crystals, the enthalpies of making Zn(OH)₂, GaOOH and In(OH)₃ from their metals' oxides and water vapour were compared with measured ones, at 298 K and with r²SCAN's harmonic modes. HSE06's were 20% off (0.14 eV for each H₂O; a root mean square), within our bar of 0.2 eV, DD-PBE0's 19%, HISS's 18% and r²SCAN's 6%. HSE06's changes between metals were off by 97% of the measured changes (0.2 eV), which misses our bar of 50%, mostly as it binds GaOOH's water too weakly. The other hybrids' were about as far off, and r²SCAN's by 25%.", "cell": {"atoms": "In24 Ga36 Zn12 O102", "side_Å": 13.04, "film's_density_g/cm³": 5.81}, "site": "cell 4, site 130, an O that was chosen beside its cell's widest void", "cell's_gap_eV": {"r²SCAN": 1.7, "HSE06": 2.83, "DD-PBE0": 3.84, "HISS": 3.78, "HSE06, relaxed": 2.9}, "charges": [{"charge": "0", "starting_structures": "178", "it_is": "two hydroxyls", "its_anions": [{"atom": "O", "its_metals_(and_how_many_O_each_has)": "Ga at 2.08 Å (6 O), In at 2.20 Å (6 O), In at 2.36 Å (6 O)", "Bader_charge_e": -1.29}, {"atom": "O", "its_metals_(and_how_many_O_each_has)": "In at 2.11 Å (5 O), In at 2.22 Å (6 O)", "Bader_charge_e": -1.26}], "hydrogen": [{"nearest_O_Å": 0.984, "next_O_Å": 1.72, "between_those_O_Å": 2.7, "nearest_O's_metals": "In at 2.11 Å (5 O), In at 2.22 Å (6 O)", "other_H_Å": 7.136, "Bader_charge_e": 0.61}, {"nearest_O_Å": 0.978, "next_O_Å": 1.82, "between_those_O_Å": 2.77, "nearest_O's_metals": "Ga at 2.08 Å (6 O), In at 2.20 Å (6 O), In at 2.36 Å (6 O)", "other_H_Å": 7.136, "Bader_charge_e": 0.59}], "from_the_chosen_site_Å": 5.33, "film's_change": {"furthest_move": "O by 1.28 Å", "move_over_0.5_Å": "3 O and 1 In", "bonds_broken": "2 In–O and 1 Ga–O", "bonds_made": "3 In–O and 1 Ga–O"}, "its_own_atoms'_wavenumbers_cm⁻¹": [3439, 3338, 1097, 1092, 874, 819, 456, 428, 369, 347, 278, 235], "formation_energy_eV": {"r²SCAN": -0.98, "HSE06": -0.61, "DD-PBE0": -0.65, "HISS": -0.77, "HSE06, relaxed": -0.59}, "to_add_for_a_free_energy_eV": {"against": "0.01 bar of H₂O", "100 °C": 0.86}, "lowest_form_of_the_other_sort": {"it_is": "a whole molecule", "its_anions": [{"atom": "O", "its_metals_(and_how_many_O_each_has)": "In at 2.32 Å (6 O)", "Bader_charge_e": -1.27}], "hydrogen": [{"nearest_O_Å": 1.073, "next_O_Å": 1.34, "between_those_O_Å": 2.41, "nearest_O's_metals": "In at 2.32 Å (6 O)", "other_H_Å": 1.63, "Bader_charge_e": 0.64}, {"nearest_O_Å": 0.974, "next_O_Å": 1.93, "between_those_O_Å": 2.9, "nearest_O's_metals": "In at 2.32 Å (6 O)", "other_H_Å": 1.63, "Bader_charge_e": 0.6}], "from_the_chosen_site_Å": 2.22, "film's_change": {"furthest_move": "O by 0.48 Å"}, "atoms_within_3.5_Å_xyz": "O 0.00 0.00 0.00; H 0.26 0.86 -0.37; H 0.20 -0.72 -0.77; In -2.32 -0.05 -0.12; O 0.49 -1.62 -1.71; O -1.78 -0.12 1.89; In -0.02 -1.05 2.48; O 0.37 -2.56 0.95; O -1.90 1.38 -1.63; O 0.80 2.61 -0.98; O 1.04 2.03 2.19; Ga 1.86 -2.56 -0.15; Ga 1.86 -0.67 -2.63; O 0.83 0.84 -3.12; Ga -1.01 2.93 -1.39; Ga 1.64 2.92 0.68; O 2.99 -1.38 -1.13", "its_own_atoms'_wavenumbers_cm⁻¹": [3559, 1848, 1624, 1284, 845, 717, 410, 245, 221], "formation_energy_eV": {"r²SCAN": -0.44, "HSE06": -0.12, "DD-PBE0": -0.16, "HISS": -0.29, "HSE06, relaxed": -0.12}, "to_add_for_a_free_energy_eV": {"against": "0.01 bar of H₂O", "100 °C": 0.82}}}], "two_hydroxyls_over_the_whole_molecule_eV": {"r²SCAN": -0.54, "HSE06": -0.49, "DD-PBE0": -0.49, "HISS": -0.48, "HSE06, relaxed": -0.47}, "note_on_the_runs": "A run of rough relaxations has up to four, with the time of all and the steps of the longest.", "run_times": ["rough r²SCAN relaxations of a search, in our DFT code, 49 runs (174 to 177 atoms): 100 to 2,744 s each on 4 vCPUs (AMD EPYC, Intel Xeon).", "relaxations with a learned potential, and not DFT (177 atoms): 9 s on one shared H100.", "r²SCAN relaxation and single point, in our DFT code, 3 runs (174 to 177 atoms): 201 to 240 s each on 8 vCPUs (AMD EPYC).", "single points in HSE06, DD-PBE0, HISS, with the search for lower states, in our DFT code, 2 runs (177 atoms): 43 to 55 s each on one H100.", "HSE06 relaxation and single point, in our DFT code, 2 runs (177 atoms): 25 to 26 s each on one H100.", "r²SCAN force constants by finite differences, in our DFT code, 3 runs (174 to 177 atoms): 226 to 1,595 s each on 8 vCPUs (AMD EPYC, Intel Xeon).", "the molecule H₂O in each method, with its modes, in our DFT code (3 atoms): 160 s on 8 vCPUs (AMD EPYC).", "rough r²SCAN relaxations of a search, in our DFT code (174 atoms): 9 s on one H200.", "r²SCAN relaxation and single point, in our DFT code (174 atoms): 19 s on one H200.", "single points in HSE06, DD-PBE0, HISS, with the search for lower states, in our DFT code (174 atoms): 41 s on one H200.", "HSE06 relaxation and single point, in our DFT code (174 atoms): 30 s on one H200.", "single points in r²SCAN, HSE06, DD-PBE0, HISS, with the search for lower states, in our DFT code (174 atoms): 136 s on one H200.", "single points in HSE06, with the search for lower states, in our DFT code (174 atoms): 39 s on one H200."]}